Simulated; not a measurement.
{"material": "amorphous BScO₃ on GaN", "family": "amorphous insulators on GaN and silicon carbide", "design": {"channel": "GaN", "host": "B", "guest": "Sc", "share": 0.5, "nitrogen": 0}, "what": "band alignment of amorphous BScO₃ on GaN(0001)", "method": "The line-up is the mean of 10 stacks in r²SCAN, and the insulator's edges are the median of 6 vibrating cells in dielectric-dependent PBE0. All were quenched with the learned potential PET-MAD. The channel's edges are HSE06's, with spin–orbit coupling. The code is our DFT code, but for the channel's lattice and spin–orbit shift and the permittivity, which are VASP's. The interfaces are abrupt, with no interlayer. A stack has a gap if r²SCAN gives it over 0.3 eV at its one k-point. The others are averaged in, and the barriers are unsound if they are the majority. The optical permittivity is from r²SCAN in VASP.", "check_against_measurements": {"summary": "Barriers for holes were compared with 18 photoemission values from three groups, mostly of simple oxides on GaN. A change of insulator within one group's values was 0.63 eV off, against 1.03 eV for predicting no change, but among the metal oxides alone it was hardly better than predicting no change. Barriers for electrons failed the same check (1.6 eV off, no better than no change), and oxynitrides, the interface's own dipole and the other properties are unchecked.", "properties": {"barrier for holes": {"bar": "missed, with an error in a change of 0.63 eV, where 0.5 was allowed and predicting no change gives 1.03", "least_change_taken_as_resolved": "0.65 eV"}}, "failed": {"barrier for electrons": "an error in a change of 1.63 eV, against a bar of 0.50 and 1.60 for predicting no change"}}, "known_limit": "Against 12 measured cases on GaN and SiC, ten of this method's conduction edges were within about 0.8 eV, as often high as low. MgO's was about 3 eV too low, and that of an oxide of Al and Ti 1.5 eV too high. So a change in the barrier for electrons between insulators was no better than predicting none.", "caveats": ["By our own rule, a cell is partly crystallised if its cations' strongest Bragg peak is over half a perfect crystal's. Glassy ones have 0.15 to 0.4 of it, and some lie between.", "The hybrid's gaps of these glasses can miss those of real films by about 2 eV either way. Silica's is 9.9 eV against a measured 8.9 (Afanas'ev and Stesmans, 2000), and MgO's barriers on GaN are 2.3 eV for holes and 0.1 for electrons, against a measured 1.2 and 2.8 (Supardan and colleagues, 2019)."], "percent_of_stacks_with_a_gap": 100.0, "channel_gap_ev": 3.154, "values": {"electron_barrier_ev": 3.042, "hole_barrier_ev": 1.293, "insulator_gap_ev": 7.489, "density_g_cm3": 2.6, "optical_permittivity": 2.929}, "standard_errors_of_sampling": {"electron_barrier_ev": 0.143, "hole_barrier_ev": 0.138, "insulator_gap_ev": 0.126, "density_g_cm3": 0.051, "optical_permittivity": 0.048}, "partly_crystallised_but_counted_with_the_rest": {"stacks": "0 of 10", "cells_of_the_glass": "0 of 6"}, "definitions": "The barrier for holes is the channel's valence edge less the insulator's, and that for electrons is the insulator's conduction edge less the channel's. By our own rule, the glass's valence edge passes over one filled level for every 20 anions, which in oxides usually puts it 0.2 to 0.7 eV under the highest, and with nitrogen can put it further. Its conduction edge passes over up to as many empty levels that are spread over fewer than ten atoms.", "run_times": ["r²SCAN and HSE06 on the channel's crystal in our DFT code (4 atoms): 11 s on 16 vCPUs (Intel Xeon).", "melt, quench and vibrations of the glass with PET-MAD, 6 runs (120 atoms): 2,685 to 4,186 s each on 4 vCPUs (AMD EPYC).", "r²SCAN relaxation of the glass in our DFT code, 6 runs (120 atoms): 204 to 570 s each on 16 vCPUs (AMD EPYC, Intel Xeon).", "levels of the glass in our DFT code, once with HSE06 and twice with dielectric-dependent PBE0, 6 runs (120 atoms): 371 to 1,030 s each on 16 vCPUs (AMD EPYC, Intel Xeon).", "melt and quench of the insulator on the channel with PET-MAD, 10 runs (302 atoms): 877 to 1,706 s each on 16 vCPUs (AMD EPYC, Intel Xeon).", "r²SCAN relaxation of the stack in our DFT code, 10 runs (392 atoms): 403 to 826 s each on 16 vCPUs (AMD EPYC, Intel Xeon)."]}